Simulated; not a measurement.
{"formula": "ZnGa8Al2", "space_group": "C2/m", "property": "Bader charges", "method": {"name": "r²SCAN, with Bader's analysis of the density", "program": "our DFT code", "known_error": "In our tests on over 100 crystals, our DFT code's and VASP's mean charges of an element differed by 0.01 e in the median, and by about 0.3 e at most, in perchlorates, where our DFT code's match a calculation with all the electrons."}, "notes": ["Sites are numbered by element in the order of the structure's list, and are given only where an element's atoms differ by 0.05 e or more.", "A Bader charge is not an oxidation state: in a salt it's usually smaller, and in an alloy it also counts how the atoms share the space.", "Our own script averages the atoms' charges, and gives any maximum of the density on a bond between two like atoms of a non-metal or metalloid to those atoms.", "Electrons between the atoms, as in an electride, count as an atom's unless the density has a maximum there."], "structure": {"cell": {"a": 17.469, "b": 4.004, "c": 5.722, "beta": 102.93}, "sites": [["Zn", "2a", 0, 0, 0], ["Ga", "4i", 0.1195, 0, 0.7851], ["Ga", "4i", 0.1332, 0, 0.3103], ["Ga", "4i", 0.2946, 0, 0.9117], ["Ga", "4i", 0.4764, 0, 0.6943], ["Al", "4i", 0.2975, 0, 0.4014]], "relaxed_in": "r²SCAN", "starting_structure": "a calculated one from the Alexandria database"}, "values": {"mean_charges_e": {"Zn": -0.04, "Ga": -0.19, "Al": 0.8}, "charges_of_unlike_sites_e": {"Ga1": -0.12, "Ga2": -0.49, "Ga3": -0.23, "Ga4": 0.06}, "mean_basin_volumes_Å3": {"Zn": 15.5, "Ga": 19.1, "Al": 13.2}}, "ground_state": {"method": "r²SCAN", "program": "our DFT code", "energy_above_hull_meV_per_atom": 108, "magnetic_order": "none"}, "run_times": {"this_property": ["Our DFT code, r²SCAN single point with Bader charges (11 atoms, 540 k-points): 18 s on 16 vCPUs (AMD EPYC)."]}}